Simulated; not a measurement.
{"formula": "Ce(SO4)2·4H2O", "space_group": "Fddd", "property": "band gap", "method": {"name": "HSE06, without phonons or spin–orbit coupling, but for the values that name the coupling", "program": "dft", "known_error": "In our three tests on gaps that end in an empty f level, HSE06 without spin–orbit coupling lay 0 to 1.1 eV above the measured optical gap."}, "notes": ["HSE06's band edges were sought on its k-mesh, at points where the ground state's bands lie at or near their edges, and where its own levels pointed to a narrower gap. So a place that symmetry doesn't fix is usually taken from those bands, and is only rough.", "The change that spin–orbit coupling makes to the gap is from HSE06 made self-consistent with it.", "Coordinates of k are in the reciprocal axes of the conventional cell."], "caution": "The crystal's structure or ground state is in some doubt; see the notes after the results.", "structure": {"origin_choice": 2, "cell": {"a": 5.504, "b": 12.199, "c": 26.688}, "sites": [["Ce", "8a", 0.125, 0.125, 0.125], ["H", "32h", 0.0535, 0.0042, 0.3045], ["H", "32h", 0.1228, 0.3485, 0.9781], ["S", "16g", 0.125, 0.125, 0.4319], ["O", "32h", 0.0931, 0.3589, 0.7128], ["O", "32h", 0.0999, 0.0274, 0.8511], ["O", "32h", 0.1064, 0.3151, 0.3053]], "relaxed_in": "r²SCAN+rVV10", "starting_structure": "a calculated one from the Materials Project"}, "values": {"band_gap_eV": 2.7, "gap_type": "indirect, but nearly direct", "valence_top_at": "near k = (0, 0.8, 0)", "conduction_bottom_at": "Γ", "least_direct_gap_eV": 2.72, "least_direct_gap_at": "Γ", "band_gap_with_spin_orbit_eV": 2.56, "gap_type_with_spin_orbit": "direct", "conduction_bottom_with_spin_orbit_at": "near k = (0, 0.79, 0)", "least_direct_gap_with_spin_orbit_eV": 2.56}, "ground_state": {"method": "r²SCAN+rVV10", "program": "dft", "energy_above_hull_meV_per_atom": 0, "band_gap_eV": 1.46, "magnetic_order": "none"}, "notes_on_the_results": {"notes": ["The remaining notes are on the crystal's structure and ground state.", "One compound that might be among its lowest competing phases, Ce₂(SO₄)₃·4H₂O (space group P2_1/c, with 116 atoms in its primitive cell), went uncalculated, so the energy above the hull may be too low."]}, "run_times": {"this_property": ["HSE06 single point with band energies (46 atoms, 50 k-points, bands at 7 k-points): 4.4 min on 32 vCPUs (AMD EPYC).", "HSE06 single point with band energies (46 atoms, 15 k-points, bands at 8 k-points): 4.3 min on 16 vCPUs (AMD EPYC).", "r²SCAN+SOC single point with band energies (46 atoms, 15 k-points, with a search for the band edges over many further k-points): 18 min on 16 vCPUs (AMD EPYC).", "HSE06+SOC single point with band energies (46 atoms, 15 k-points, bands at 3 k-points): 9.4 min on 32 vCPUs (AMD EPYC).", "r²SCAN single point (46 atoms, 20 k-points): 38 s on 4 vCPUs (AMD EPYC).", "r²SCAN single point (46 atoms, 80 k-points): 21 s on 16 vCPUs (AMD EPYC).", "r²SCAN single point with band energies, 3 runs (46 atoms, 20 k-points): from 13 s (bands at 7 k-points) to 19 s (bands at 42 k-points) on 16 vCPUs (AMD EPYC), summing to 46 s.", "Together these used 14 vCPU-hours."]}}